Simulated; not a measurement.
{"formula": "RhPdCuGe", "space_group": "F-43m", "property": "plasma frequency and Fermi velocity", "method": {"name": "r²SCAN", "program": "The DFT code and BoltzTraP2 26.3.1", "known_error": "In our tests on 28 metals, its plasma frequencies missed the measured ones by 13% in the median and were mostly too high, most of all in the magnets Fe and FeSn, at 1.7 and 2.6 times the measured."}, "notes": ["BoltzTraP2 interpolated the bands from 145 irreducible k-points. The sums over the Fermi surface are at 300 K, without spin–orbit coupling. The plasma frequency is Drude's, unscreened. All electrons are taken to have one mean free path λ, which isn't calculated. Correlations that make electrons heavier are left out."], "structure": {"cell": {"a": 5.991}, "sites": [["Rh", "4a", 0, 0, 0], ["Pd", "4b", 0.5, 0.5, 0.5], ["Cu", "4c", 0.25, 0.25, 0.25], ["Ge", "4d", 0.75, 0.75, 0.75]], "relaxed_in": "r²SCAN", "starting_structure": "a calculated one from the Alexandria database"}, "values": {"plasma_frequency_eV": 5.8, "rms_fermi_velocity_1e5_m_per_s": 5.16, "resistivity_times_mean_free_path_1e-16_ohm_m2": 9.58}, "ground_state": {"method": "r²SCAN", "program": "dft", "energy_above_hull_meV_per_atom": 67, "magnetic_order": "none"}, "notes_on_the_results": {"notes": ["On their own k-mesh, these sums have 0.65 states per eV and atom at the Fermi level."]}, "run_times": {"this_property": ["r²SCAN single point with band energies, 3 runs (4 atoms, 9×9×9 k-mesh): from 4 s (bands at 56 k-points) to 15 s (bands at 320 k-points) on 4 vCPUs (AMD EPYC), summing to 29 s.", "BoltzTraP2, band interpolation and Boltzmann transport, 2 runs (4 atoms, 3 bands): 10 s (56 irreducible k-points) and 10 s (145 irreducible k-points) on 4 vCPUs (AMD EPYC).", "Together these used 3.3 vCPU-minutes."]}}